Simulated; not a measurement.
{"formula": "AgMg2InSe4", "space_group": "Cm", "property": "band gap under pressure", "method": {"name": "r²SCAN+rVV10, from cells of slightly less and more volume with the shape and atoms relaxed, at 0 K", "program": "dft", "known_error": "In our tests of r²SCAN on nine mostly stiff crystals without moments, the gap's dE/d ln V was on average 1.0 eV from the measured one and its dE/dP 7 meV per GPa, though a soft crystal's error per GPa can be many times that."}, "notes": ["The remaining notes are on the crystal's structure and ground state.", "r²SCAN+rVV10 puts Cu's and Ag's filled d levels too high, so such a compound's gap is typically 0.6 to 1.1 eV too narrow, and can close."], "values": {"gap_slope_with_pressure_meV_per_GPa": 50.3, "gap_slope_with_log_volume_eV": -2.36, "least_direct_gap_slope_with_log_volume_eV": -2.37, "hydrostatic_bulk_modulus_GPa": 46.9}, "structure": {"cell": {"a": 15.444, "b": 4.238, "c": 7.34, "beta": 117.11}, "sites": [["Ag", "2a", 0, 0, 0], ["Mg", "2a", 0.2277, 0, 0.5757], ["Mg", "2a", 0.7388, 0, 0.0929], ["In", "2a", 0.4761, 0, 0.52], ["Se", "2a", 0.1876, 0, 0.2022], ["Se", "2a", 0.413, 0, 0.7843], ["Se", "2a", 0.6687, 0, 0.6945], ["Se", "2a", 0.9296, 0, 0.2799]], "relaxed_in": "r²SCAN+rVV10", "starting_structure": "a calculated one, made by putting other elements into a structure from the Materials Project or the Crystallography Open Database and relaxing it with the learned potential PET-OMat"}, "ground_state": {"method": "r²SCAN+rVV10", "program": "dft", "energy_above_hull_meV_per_atom": 36, "band_gap_eV": 0.59, "magnetic_order": "none"}, "notes_on_the_results": {"notes": ["With 2% less and more volume (steps of 0.02 in ln V), and the shape and atoms relaxed, the pressure changes by +0.96 and −0.91 GPa, which is a bulk modulus of 46.9 GPa. Each 1% of volume changes a by 0.39%, b by 0.27% and c by 0.41%, and the angles too.", "The r²SCAN+rVV10 gap changes by +50 meV when squeezed and by −45 meV when stretched, so dE/d ln V is −2.36 eV and dE/dP is 50.3 meV per GPa.", "The least direct gap changes by +50 meV when squeezed and by −45 meV when stretched, so its dE/d ln V is −2.37 eV and its dE/dP is 50.5 meV per GPa."]}, "run_times": {"this_property": ["r²SCAN+rVV10 relaxation in a fixed cell, 9 runs (8 atoms, 200 k-points): from 15 s (2 steps) to 44 s (6 steps) on 16 vCPUs (AMD EPYC), summing to 4.4 min.", "r²SCAN+rVV10 single point with band energies, 3 runs (8 atoms, 120 k-points, bands at 34 k-points): 22 to 23 s each on 4 vCPUs (AMD EPYC), summing to 67 s.", "Together these used 75 vCPU-minutes."]}}